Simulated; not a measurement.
{"formula": "Ga4As3P", "space_group": "P-43m", "property": "infrared spectrum", "method": {"name": "r²SCAN, from the harmonic vibrations at Γ and the Born charges", "program": "dft", "known_error": "In our tests of r²SCAN on 200 measured infrared and Raman lines of 41 crystals, half of the frequencies were within 1.6% and nine in ten within 7%, soft ones worst, but no intensity was compared with a measurement."}, "notes": ["By symmetry, the optical modes are A1 + E, seen in Raman spectra alone; 4T2, seen in both Raman and infrared spectra; and 2T1, seen in neither.", "The lines are at their harmonic, transverse frequencies. Stability away from Γ wasn't calculated. Intensities are areas, averaged over directions and for a mole of the formula as it's written. A relative one has the largest as 100, and is null where symmetry forbids the line. Only the main shares of the kinetic energy are given. A line with no motion named may still stretch bonds.", "The remaining notes are on the crystal's structure and ground state.", "The gap in r²SCAN is typically 20 to 30% too narrow, by our tests."], "caution": "Some of these results are doubtful; see the notes after them.", "values": {"infrared_active_lines": 4, "strongest_line_cm-1": 342, "its_intensity_km_per_mol": 896, "total_intensity_km_per_mol": 1809, "highest_polar_longitudinal_frequency_cm-1": 355, "lines": [{"frequency_cm-1": 85, "symmetry": "T1", "relative_intensity": null, "raman_active": false, "kinetic_energy": "Ga 58%, As 42%"}, {"frequency_cm-1": 91, "symmetry": "T2", "relative_intensity": 0, "raman_active": true, "kinetic_energy": "Ga 68%, As 23%"}, {"frequency_cm-1": 236, "symmetry": "T2", "relative_intensity": 4, "raman_active": true, "kinetic_energy": "As 84%", "motion": "stretches Ga–As"}, {"frequency_cm-1": 238, "symmetry": "A1", "relative_intensity": null, "raman_active": true, "kinetic_energy": "Ga 100%"}, {"frequency_cm-1": 242, "symmetry": "E", "relative_intensity": null, "raman_active": true, "kinetic_energy": "Ga 100%"}, {"frequency_cm-1": 254, "symmetry": "T1", "relative_intensity": null, "raman_active": false, "kinetic_energy": "As 58%, Ga 42%", "motion": "stretches Ga–As"}, {"frequency_cm-1": 264, "symmetry": "T2", "relative_intensity": 98, "raman_active": true, "kinetic_energy": "As 51%, Ga 48%", "motion": "stretches Ga–As"}, {"frequency_cm-1": 342, "symmetry": "T2", "relative_intensity": 100, "raman_active": true, "kinetic_energy": "P 82%, Ga 18%", "motion": "stretches Ga–P"}]}, "structure": {"cell": {"a": 5.611}, "sites": [["Ga", "4e", 0.2457, 0.2457, 0.2457], ["As", "3c", 0, 0.5, 0.5], ["P", "1a", 0, 0, 0]], "relaxed_in": "r²SCAN", "starting_structure": "an ordered model of a disordered alloy, made by putting other elements into a structure from the Materials Project or the Crystallography Open Database and relaxing it with the learned potential PET-OMat"}, "ground_state": {"method": "r²SCAN", "program": "dft", "energy_above_hull_meV_per_atom": 5, "magnetic_order": "none"}, "notes_on_the_results": {"notes": ["The second strongest line, at 264 cm⁻¹, is 98% as strong as the strongest, so a small error could make them change places.", "The Born charges, as means over directions and each element's atoms, are 2.15 for Ga, −2.07 for As and −2.38 for P. A flat surface's strongest phonon polariton, at which the permittivity is −1, lies at 353 cm⁻¹."]}, "run_times": {"this_property": ["r²SCAN DFPT Γ-point phonons, permittivity and Born charges with their ground state (8 atoms, 128 k-points, 432-point k-mesh for the density and further k-points of its own for the field's response): 66 s on 16 vCPUs (AMD EPYC)."]}}